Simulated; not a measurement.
{"formula": "K4La3NpS8", "space_group": "R-3m", "property": "band gap", "method": {"name": "HSE06, without phonons or spin–orbit coupling", "program": "dft", "known_error": "We have no test on such magnets, and in our tests on four magnetic dioxides of actinides HSE06 missed the measured gap by 0.3 eV on average."}, "notes": ["Whether the gap is direct is left open, since the calculated cell is nearly 4 copies of a smaller one, whose bands it folds together.", "Spin–orbit coupling, which is left out, splits a partly filled f shell, and may change this gap markedly.", "The remaining notes are on the crystal's structure and ground state.", "A partly filled 5f shell has several states in r²SCAN, and a calculation can end in one that is up to 0.1 eV per atom above the lowest, with another gap and another ranking of the magnetic orders.", "The ground state's moments on neptunium are the spins alone, without the orbital moments that spin–orbit coupling brings. The real moments on neptunium, and their order, may be quite different, or they may vanish.", "r²SCAN puts the filled 5f levels of neptunium too high and the empty ones too low, so the real gap may be much wider than r²SCAN's.", "r²SCAN+rVV10 can choose the wrong magnetic order, or give one to a crystal that really has none."], "caution": "The crystal's structure or ground state is in some doubt; see the notes after the results.", "values": {"band_gap_eV": 2.04, "gap_type": null, "least_direct_gap_eV": null, "band_gap_with_spin_orbit_eV": null}, "structure": {"cell": {"a": 8.486, "c": 21.755}, "sites": [["K", "3a", 0, 0, 0], ["K", "9e", 0.5, 0, 0], ["La", "9d", 0.5, 0, 0.5], ["Np", "3b", 0, 0, 0.5], ["S", "6c", 0, 0, 0.2378], ["S", "18h", 0.1639, 0.8361, 0.57]], "relaxed_in": "r²SCAN+rVV10", "starting_structure": "a calculated one from the Alexandria database"}, "ground_state": {"method": "r²SCAN+rVV10", "program": "dft", "energy_above_hull_meV_per_atom": 0, "band_gap_eV": 1.13, "band_gap_with_spin_orbit_eV": 0.89, "magnetic_order": "ferromagnetic", "kind_of_order_is_decided_in_this_method": false}, "notes_on_the_results": {"notes": ["HSE06 with spin–orbit coupling isn't set up here for magnets. The change that the coupling makes in r²SCAN+rVV10 would leave a gap of 1.79 eV, but what it does to this partly filled shell there needn't hold in HSE06.", "The remaining notes are on the crystal's structure and ground state.", "The magnetic order is undecided, since the lowest states are too close to rank with confidence.", "The gap depends on the order: in r²SCAN+rVV10 and on the same k-points, another state, with opposed spins and no net moment, has a gap that is 0.08 eV wider.", "A run with spin–orbit coupling can settle in several states, so it was started both afresh and from the saved density of a run without the coupling. The start from the density gives the values with the coupling, since it ended 77 meV per Np atom below the fresh start, which had a gap of 0.83 eV. These starts can't rule out a still lower state. Each run that read the density was on the DFT code, and its time includes a repeat of the run that saved it."]}, "run_times": {"this_property": ["HSE06 single point with band energies, 2 runs (16 atoms, 16 k-points, bands at 2 k-points, spin-polarised): 2.0 to 3.2 min each on 16 vCPUs.", "PBEsol+U single point, 2 runs (16 atoms, 9 k-points, spin-polarised): 12 s to 1.9 min each on 4 vCPUs (Intel Xeon).", "PBEsol+U search for the lowest filling of the orbitals (16 atoms, 9 k-points, spin-polarised, light settings): 27 s on 4 vCPUs (Intel Xeon).", "Together these used 94 vCPU-minutes."]}}